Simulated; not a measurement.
{"formula": "La2Rh5Si2", "space_group": "P4/mmm", "property": "relaxed structure and formation energy", "method": {"name": "r²SCAN", "program": "dft", "known_error": "On alloys and other crystals with few anions or none in our tests, it missed measured formation enthalpies by 0.05 eV per atom and volumes by 1.5% on average. Its competing phases and elements may have used any of our builds. Put on one zero, their energies agreed within 0.13 meV per atom in nine of ten, but about one magnetic run in fifty ended in another state."}, "notes": ["A learned potential took the relaxation's first steps, and DFT finished it. No distortion of lower symmetry was looked for, except any that an order of spins or orbitals brings, so the crystal may be unstable against one.", "The hull is built from a list of measured and predicted phases of these elements, in the same method. Most of those were relaxed by a learned potential and then loosely by DFT, which in a few left the potential's cell as it was.", "In our tests the cohesive energies of 22 transition metals missed by 0.4 eV per atom on average, and a compound carries its elements' errors in proportion.", "The states at the Fermi level are averaged over about 0.1 eV.", "A label such as La1 counts that element's sites, in the structure's order.", "The formation energy is relative to double hcp La, fcc Rh and diamond Si.", "Our list of phases has no other structure of this formula, so none was compared."], "structure": {"cell": {"a": 4.189, "c": 9.04}, "sites": [["La", "1a", 0, 0, 0], ["La", "1b", 0, 0, 0.5], ["Rh", "1c", 0.5, 0.5, 0], ["Rh", "4i", 0, 0.5, 0.2367], ["Si", "2h", 0.5, 0.5, 0.3503]], "relaxed_in": "r²SCAN", "before_relaxation": {"source": "a calculated one from the Alexandria database", "space_group": "P4/mmm", "cell": {"a": 4.204, "c": 9.072}, "sites": [["La", "1a", 0, 0, 0], ["La", "1b", 0, 0, 0.5], ["Rh", "1c", 0.5, 0.5, 0], ["Rh", "4i", 0, 0.5, 0.2373], ["Si", "2h", 0.5, 0.5, 0.3552]]}}, "values": {"formation_energy_eV_per_atom": -0.883, "energy_above_hull_meV_per_atom": 106, "cohesive_energy_eV_per_atom": 5.82, "band_gap_eV": 0.0, "states_at_fermi_level_per_eV_per_atom": 0.47, "unenhanced_sommerfeld_coefficient_mJ_per_K2_per_mol_of_atoms": 1.12, "density_g_per_cm3": 8.88, "volume_Å3_per_atom": 17.62, "magnetic_order": "none", "dimensions_of_bonding": 3, "is_polar": false, "nearest_neighbours_Å": {"Rh–Si": 2.33, "La–Rh": 2.96}, "neighbours": {"La1": "12 Rh (4 at 2.96 and 8 at 2.99 Å) [cuboctahedron]", "La2": "8 Rh at 3.17 Å and 8 Si at 3.26 Å", "Rh1": "4 La at 2.96 Å, 8 Rh at 2.99 Å and 2 Si at 3.17 Å", "Rh2": "2 Si at 2.33 Å (128° apart), 6 Rh (4 at 2.96 and 2 at 2.99 Å) and 4 La (2 at 2.99 and 2 at 3.17 Å)", "Si": "5 Rh (4 at 2.33 and 1 at 3.17 Å), 1 Si at 2.71 Å and 4 La at 3.26 Å"}, "lowest_mixture_of_other_formulas": [{"formula": "LaRh3Si2", "space_group": "Imma", "share_of_atoms": 0.667, "formation_energy_eV_per_atom": -1.118, "structure_is_from": "the Materials Project"}, {"formula": "LaRh2", "space_group": "Fd-3m", "share_of_atoms": 0.333, "formation_energy_eV_per_atom": -0.731, "structure_is_from": "the Materials Project"}], "energy_above_that_mixture_meV_per_atom": 106}, "notes_on_the_results": {"notes": ["No lower state came from starting with parallel or opposed spins."]}, "run_times": {"relaxation_and_ground_state": ["The learned potential PET-MAD, first guess at the structure, which DFT may not use (9 atoms): 11 s on 4 vCPUs (AMD EPYC).", "r²SCAN single point, 12 runs: from 9 s (9 atoms, 196 k-points, light settings) to 40 s (18 atoms, 98 k-points, spin-polarised, light settings) on 4 vCPUs (Intel Xeon), summing to 3.8 min.", "r²SCAN single point (18 atoms, 128 k-points, spin-polarised, light settings): 29 s on 16 vCPUs (Intel Xeon).", "r²SCAN relaxation (9 atoms, 294 k-points, 6 steps): 5 s on 16 vCPUs (AMD EPYC).", "r²SCAN single point with band energies (9 atoms, 294 k-points, bands at 144 k-points): 4 s on 16 vCPUs (AMD EPYC).", "Together these used 26 vCPU-minutes."]}}